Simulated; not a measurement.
{"material": "amorphous HfAl₂O₅", "defect": "interstitial Ag", "method": "These results are calculated by density functional theory, in the hybrid HSE06 unless a key names another functional. The film is modelled by 6 periodic cells, with no surface, which were chosen from 8 for a low energy and a wide gap. First the learned potential PET-MAD-S 1.6 quenched them from the melt at about 70 K/ps, with springs to keep hot anions from pairing. r²SCAN then aged each by keeping whichever of over 100 local disturbances lowered it, and r²SCAN+rVV10 relaxed it to zero stress. Plain r²SCAN then relaxed its atoms once more. Each site is a random hollow of a cell. The film only relaxes about the defect, and isn't melted or annealed with it, so an impurity that was there during growth may be bonded otherwise. The search can move the defect by a bond or more, and to another place at each charge. Our plane-wave PAW DFT code relaxed each charge at fixed volume and spin, first in r²SCAN (500 eV) from distorted starts and from the neighbouring charges' structures, and then in HSE06 (450 eV) from the best of those, at the k-point (¼, ¼, ¼), with Γ too for the band edges. Spin–orbit coupling and zero-point motion are left out. Charged cells have Kumagai and Oba's correction, and vertical levels that of Gake et al., both in our own code, with the film's dielectric constants from perturbation theory in r²SCAN, at Γ in one to three of its cells.", "known_error": "In our tests, mostly on vacancies, H and main-group guests in oxides and nitrides, a site's thermodynamic level in HSE06 moved by 0.05 eV in VASP at the same structures (root mean square), by 0.2 in a cell four times as large, and by 0.2 with 60% more starts, which moved a mean of six sites by 0.1. Most hardly moved, and a few by 1 eV or more. Those starts moved HSE06's vertical levels by 0.4 eV, and formation energies in both HSE06 and r²SCAN by 0.2, apart from two sites in Si₃N₄. Where we compared them, HSE06's gaps of such cells lay from about 1.5 eV under measured ones (SiO₂ and AlN) to about 1 over (Nb₂O₅), so whether a level near an edge is in a real film's gap isn't settled.", "check_against_measurements": "In HSE06, eleven vertical levels in amorphous oxides were 0.9 eV from measured absorption, photoemission and detrapping energies (root mean square), which misses our bar of 0.6, though an absorption also has the attraction that these leave out. The error in a change was 1.2 eV, against 2.1 for predicting none. HSE06's thermodynamic levels in two silicate glasses failed against redox potentials in melts: under 80% of pairs were in order, and changes were worse than predicting none. A melt compensates each charge and these cells don't, and the errors follow the defect's charge, by about 1 eV for each unit.", "definitions": "A level is the Fermi level at which two relaxed charges are equal in energy, whatever barrier lies between them. A vertical level keeps the atoms of its first charge, and has no attraction between electron and hole. Each method's edges are its own highest filled and lowest empty levels of the same cell with nothing added. They can be tail states, and they and the film's own traps can lie on the miscoordinated atoms that a fast quench leaves. U is the level at which a charge gains an electron less that at which it loses one. It is given only at sites where every carrier is on or beside the defect, and the spin on the Ag changes in both steps with no bond between anions made or broken, so its mean needn't be the difference of the mean levels. A carrier counts as spread if under about half of it lies in a sphere of 15 atoms' volume. So small a cell can't hold a shallow, hydrogen-like state. A state with no unpaired electron is spin-restricted. Each method has its own state of each charge, which is the lowest that it found, except that one with a spread carrier has to be 0.7 eV lower to count, and one with a carrier trapped elsewhere 0.5 eV. Charges that weren't tried can be lower, as the film itself can trap further carriers. A bond is any contact within 0.45 Å of the covalent radii's sum that no third atom bridges at over 80°. Formation energies have the Fermi level at the method's own valence edge, and exchange atoms with fcc Ag. They leave out what the glass itself gained, where undoing the defect shows a gain. If the Ag held all the change, its formal valence would be the charge. An atom's spin or share is that in its Voronoi cell.", "charges_tried": ["+3", "+2", "+1", "0", "−1"], "site": "1 of 6", "place_angstrom": [9.66, 9.85, 7.41], "the_host_cells_atoms_by_number_of_bonds_in_r2scan": {"Al": {"4": 7, "5": 19, "6": 2}, "Hf": {"5": 1, "6": 4, "7": 8, "8": 1}, "O": {"2": 2, "3": 48, "4": 20}}, "structure_before_relaxing_made_from_the_r2scan_host": {"lattice_angstrom": [[10.701, 0.429, -0.087], [0.432, 10.55, 0.058], [-0.091, 0.06, 11.03]], "positions_angstrom": {"Al1": [8.18, 1.33, 3.96], "Al2": [1.84, 8.14, 5.42], "Al3": [6.03, 7.65, 1.26], "Al4": [7.5, 6.1, 3.25], "Al5": [4.05, 1.26, 1.24], "Al6": [1.04, 1.0, 4.58], "Al7": [5.02, 3.07, 10.17], "Al8": [5.67, 1.06, 7.17], "Al9": [3.54, 5.79, 11.49], "Al10": [9.41, 4.62, 0.32], "Al11": [4.93, 4.91, 3.36], "Al12": [7.87, 7.43, 9.69], "Al13": [9.04, 1.75, 6.68], "Al14": [6.92, 3.25, 7.72], "Al15": [5.75, 8.58, 8.24], "Al16": [3.57, 0.97, 8.9], "Al17": [7.53, 7.32, 6.59], "Al18": [1.52, 2.68, 6.97], "Al19": [4.56, 9.72, 5.93], "Al20": [3.55, 9.8, 3.42], "Al21": [8.38, 9.15, 2.15], "Al22": [6.75, 5.09, 10.49], "Al23": [5.56, 7.41, 4.66], "Al24": [1.27, 4.99, 5.55], "Al25": [7.17, 3.0, 2.05], "Al26": [10.53, 2.21, 2.16], "Al27": [9.54, 9.46, 4.95], "Al28": [5.02, 1.67, 4.08], "Hf29": [1.59, 10.29, 7.63], "Hf30": [3.28, 8.94, -0.15], "Hf31": [6.68, 10.73, 10.71], "Hf32": [8.6, 4.65, 5.59], "Hf33": [10.26, 10.85, 10.45], "Hf34": [10.01, 4.77, 8.39], "Hf35": [0.98, 8.99, 2.26], "Hf36": [10.34, 6.63, 2.71], "Hf37": [1.98, 3.88, 2.41], "Hf38": [4.54, 4.37, 6.23], "Hf39": [2.85, 7.07, 8.22], "Hf40": [10.35, 7.93, 7.48], "Hf41": [1.39, 2.87, 10.62], "Hf42": [0.49, 6.99, 10.68], "O43": [7.77, 4.12, 0.75], "O44": [2.21, -0.12, 9.38], "O45": [5.91, 6.91, 2.87], "O46": [2.28, 8.47, 3.8], "O47": [3.92, 5.57, 7.66], "O48": [8.78, 2.19, 2.43], "O49": [4.36, 7.45, 0.81], "O50": [1.09, 3.23, 8.57], "O51": [11.25, 6.41, 8.71], "O52": [6.91, 9.18, 9.52], "O53": [6.84, 9.27, 1.28], "O54": [7.34, 1.5, 7.35], "O55": [7.25, 6.62, 4.98], "O56": [9.96, 6.26, 0.68], "O57": [0.4, 1.39, 6.24], "O58": [4.9, 4.82, 10.82], "O59": [1.22, 8.4, 8.51], "O60": [2.63, 2.28, 1.32], "O61": [0.47, 9.01, 6.15], "O62": [5.11, 2.75, 7.21], "O63": [5.61, 2.14, 0.77], "O64": [2.95, 10.68, 4.95], "O65": [8.56, 2.8, 5.08], "O66": [6.7, 4.52, 6.45], "O67": [4.15, 0.7, 2.89], "O68": [4.6, 5.9, 4.83], "O69": [1.1, 2.42, 3.57], "O70": [1.18, 7.02, 1.69], "O71": [2.02, 4.62, 0.33], "O72": [8.42, 10.05, 3.61], "O73": [3.07, 8.68, 6.64], "O74": [6.48, 3.74, 9.33], "O75": [4.26, 8.16, 9.1], "O76": [5.04, 10.22, 7.71], "O77": [9.79, 9.53, 1.17], "O78": [8.03, 0.95, 10.65], "O79": [5.19, 0.65, 5.5], "O80": [3.66, 5.06, 2.17], "O81": [6.91, 6.78, 0.01], "O82": [4.58, 10.53, 11.15], "O83": [8.78, 3.42, 7.53], "O84": [1.17, 5.21, 3.82], "O85": [10.11, 3.74, 10.13], "O86": [3.32, 2.5, 9.88], "O87": [9.06, 6.25, 7.04], "O88": [5.36, 1.34, 9.22], "O89": [10.69, 4.52, 6.23], "O90": [0.11, 0.19, 3.27], "O91": [10.96, 1.52, 0.46], "O92": [6.58, 1.87, 3.36], "O93": [1.4, 6.61, 6.29], "O94": [8.47, 5.59, 9.7], "O95": [8.94, 0.54, 5.42], "O96": [8.76, 8.59, 6.32], "O97": [2.52, 6.86, 10.29], "O98": [2.85, 9.69, 1.76], "O99": [2.57, 1.3, 7.43], "O100": [10.47, 8.35, 3.78], "O101": [6.9, 7.16, 8.23], "O102": [4.43, 3.36, 4.22], "O103": [6.62, 4.52, 2.99], "O104": [9.51, 8.24, 9.44], "O105": [2.5, 3.84, 6.05], "O106": [8.4, 7.4, 2.43], "O107": [5.84, 8.25, 6.37], "O108": [10.1, 0.73, 8.36], "O109": [1.08, 8.97, 11.05], "O110": [10.76, 3.94, 1.51], "O111": [9.09, 5.32, 3.73], "O112": [4.79, 8.92, 4.29], "Ag113": [9.66, 9.85, 7.41]}}, "gap_in_hse06_ev": 5.98, "gap_in_r2scan_ev": 4.72, "levels": [{"charges": "+3/+2", "above_valence_edge_in_hse06_ev": 0.86, "below_conduction_edge_in_hse06_ev": 5.12, "above_valence_edge_in_r2scan_ev": 0.19}, {"charges": "+2/+1", "above_valence_edge_in_hse06_ev": 1.11, "below_conduction_edge_in_hse06_ev": 4.87, "above_valence_edge_in_r2scan_ev": 0.47}, {"charges": "+1/0", "above_valence_edge_in_hse06_ev": 4.88, "below_conduction_edge_in_hse06_ev": 1.1, "above_valence_edge_in_r2scan_ev": 3.99}, {"charges": "0/−1", "above_valence_edge_in_hse06_ev": 3.75, "below_conduction_edge_in_hse06_ev": 2.23, "above_valence_edge_in_r2scan_ev": 2.91}, {"charges": "+1/−1", "above_valence_edge_in_hse06_ev": 4.32, "below_conduction_edge_in_hse06_ev": 1.66, "above_valence_edge_in_r2scan_ev": 3.45}], "vertical_levels": [{"from_charge": "+3", "to_charge": "+2", "above_valence_edge_in_hse06_ev": 2.36, "below_conduction_edge_in_hse06_ev": 3.62}, {"from_charge": "+2", "to_charge": "+3", "above_valence_edge_in_hse06_ev": -0.63, "below_conduction_edge_in_hse06_ev": 6.61, "notes_on_hse06": ["Here it lies within the valence band."]}, {"from_charge": "+2", "to_charge": "+1", "above_valence_edge_in_hse06_ev": 2.84, "below_conduction_edge_in_hse06_ev": 3.14}, {"from_charge": "+1", "to_charge": "+2", "above_valence_edge_in_hse06_ev": -0.38, "below_conduction_edge_in_hse06_ev": 6.36, "notes_on_hse06": ["Here it lies within the valence band."]}, {"from_charge": "0", "to_charge": "+1", "above_valence_edge_in_hse06_ev": 3.54, "below_conduction_edge_in_hse06_ev": 2.44}, {"from_charge": "0", "to_charge": "−1", "above_valence_edge_in_hse06_ev": 6.01, "below_conduction_edge_in_hse06_ev": -0.03, "notes_on_hse06": ["Here it lies within the conduction band."]}, {"from_charge": "−1", "to_charge": "0", "above_valence_edge_in_hse06_ev": 2.3, "below_conduction_edge_in_hse06_ev": 3.68}], "u_by_charge_in_hse06_ev": {"+2": 0.25, "+1": 3.77, "0": -1.13}, "gained_by_the_glass_itself_in_hse06_ev": 0.4, "gained_by_the_glass_itself_in_r2scan_ev": 0.42, "states_in_hse06": [{"charge": "+3", "unpaired_electrons": 0, "carriers": "on or beside the defect", "lowest_of_the_charges_tried_at_fermi_levels": "below 0.86 eV", "formation_energy_in_r2scan_ev": -1.28, "correction_included_in_hse06_ev": 1.92, "bonds_of_the_added_Ag": "O at 1.92, O at 1.93, O at 2.05, O at 2.13, O at 2.55 Å", "other_minima": [{"uncorrected_energy_over_this_in_hse06_ev": 0.39, "unpaired_electrons": 0}, {"uncorrected_energy_over_this_in_hse06_ev": 0.72, "unpaired_electrons": 2}], "unpaired_electrons_tried_in_either_method": [0, 2], "starts": {"HSE06": 3, "r²SCAN": 21}, "largest_force_ev_per_angstrom": 0.026, "relaxed_positions_of_atoms_that_moved_over_0.15_angstrom": {"Al1": [8.07, 1.35, 3.82], "Al4": [7.38, 6.28, 3.51], "Al7": [5.01, 3.24, 10.25], "Al8": [5.49, 1.21, 7.12], "Al10": [9.37, 4.79, 0.25], "Al11": [4.9, 5.06, 3.23], "Al13": [9.2, 1.58, 6.86], "Al14": [7.07, 3.32, 7.76], "Al15": [5.67, 8.41, 8.08], "Al16": [3.5, 0.97, 9.18], "Al17": [7.61, 6.6, 6.74], "Al18": [1.79, 2.56, 6.96], "Al19": [4.26, 10.17, 5.87], "Al23": [5.25, 7.35, 4.92], "Al24": [1.56, 4.93, 5.53], "Al25": [7.18, 3.21, 2.11], "Al26": [10.39, 2.62, 2.08], "Al27": [9.9, 9.61, 4.7], "Al28": [4.86, 1.79, 3.87], "Hf29": [1.61, 10.25, 7.79], "Hf32": [9.02, 4.31, 5.55], "Hf33": [10.29, 10.94, 10.6], "Hf34": [10.21, 4.64, 8.4], "Hf36": [10.3, 6.43, 2.61], "Hf37": [2.27, 3.88, 2.46], "Hf38": [4.61, 4.77, 6.64], "Hf39": [3.05, 7.14, 8.15], "Hf40": [10.46, 7.76, 7.49], "O44": [1.94, 0.15, 9.58], "O45": [5.76, 6.93, 2.94], "O47": [3.7, 5.3, 8.26], "O49": [4.47, 7.58, 0.75], "O50": [1.15, 2.95, 8.54], "O52": [7.09, 9.23, 9.2], "O55": [6.98, 6.97, 5.14], "O56": [9.84, 6.45, 0.57], "O57": [0.54, 1.23, 6.3], "O58": [4.97, 4.9, 10.93], "O61": [0.39, 8.74, 6.13], "O62": [5.4, 3.02, 7.1], "O63": [5.59, 2.07, 0.6], "O64": [2.97, 10.82, 4.69], "O65": [8.79, 2.39, 5.13], "O66": [7.12, 4.77, 6.55], "O67": [4.33, 0.53, 2.75], "O68": [4.49, 5.7, 4.82], "O69": [0.92, 2.29, 3.45], "O73": [2.91, 9.04, 6.64], "O75": [4.23, 8.51, 9.1], "O76": [5.57, 9.89, 7.11], "O77": [9.8, 9.71, 1.26], "O79": [4.86, 1.11, 5.46], "O80": [3.59, 5.4, 2.14], "O82": [4.5, 10.63, 10.96], "O83": [8.92, 3.26, 7.55], "O85": [10.27, 3.89, 10.23], "O86": [3.41, 2.62, 9.84], "O87": [9.34, 6.0, 6.92], "O88": [5.25, 1.11, 8.94], "O89": [11.0, 4.32, 6.18], "O90": [-0.15, -0.21, 3.81], "O91": [10.87, 1.73, 0.58], "O92": [6.51, 2.05, 3.36], "O93": [1.74, 6.54, 6.32], "O95": [8.7, 0.11, 5.94], "O96": [8.61, 8.25, 6.79], "O99": [2.87, 1.09, 7.43], "O100": [10.43, 8.22, 3.66], "O101": [6.83, 7.03, 8.25], "O102": [4.06, 3.34, 3.43], "O105": [2.81, 3.8, 6.12], "O107": [4.78, 7.2, 6.8], "O110": [10.49, 4.35, 1.72], "O111": [8.98, 5.46, 3.97], "O112": [4.77, 8.99, 4.58], "Ag113": [8.09, 9.97, 7.47]}}, {"charge": "+2", "unpaired_electrons": 1, "carriers": "on or beside the defect", "lowest_of_the_charges_tried_at_fermi_levels": "above 0.86 eV and below 1.11 eV", "formation_energy_in_r2scan_ev": -1.1, "correction_included_in_hse06_ev": 1.04, "bonds_of_the_added_Ag": "O at 2.09, O at 2.14, O at 2.24, O at 2.33, O at 2.52 Å", "atoms_with_most_spin": [{"atom": "Ag113", "spin": 0.42}, {"atom": "O95", "spin": 0.27, "from_the_added_atom_angstrom": 2.1, "bonds": "Al at 1.80, Al at 1.81, Ag at 2.09, Al at 2.16 Å"}, {"atom": "O96", "spin": 0.15, "from_the_added_atom_angstrom": 2.1, "bonds": "Al at 1.95, Al at 2.05, Hf at 2.07, Ag at 2.14 Å"}], "unpaired_electrons_tried_in_either_method": [1], "starts": {"HSE06": 1, "r²SCAN": 16}, "largest_force_ev_per_angstrom": 0.014, "relaxed_positions_of_atoms_that_moved_over_0.15_angstrom": {"Al4": [7.4, 6.3, 3.48], "Al7": [5.01, 3.22, 10.25], "Al8": [5.53, 1.26, 7.12], "Al10": [9.36, 4.81, 0.27], "Al11": [4.95, 5.11, 3.21], "Al13": [9.12, 1.62, 6.87], "Al14": [7.07, 3.39, 7.74], "Al15": [5.69, 8.46, 8.11], "Al16": [3.49, 0.99, 9.16], "Al17": [7.73, 6.72, 6.58], "Al18": [1.78, 2.6, 6.94], "Al19": [4.25, 10.21, 5.9], "Al23": [5.21, 7.38, 5.02], "Al24": [1.56, 4.98, 5.52], "Al25": [7.27, 3.19, 2.23], "Al26": [10.4, 2.63, 2.1], "Al27": [9.75, 9.44, 4.84], "Al28": [4.93, 1.79, 3.88], "Hf32": [9.04, 4.36, 5.58], "Hf33": [10.27, 10.98, 10.59], "Hf34": [10.22, 4.69, 8.42], "Hf36": [10.34, 6.44, 2.61], "Hf37": [2.34, 3.86, 2.49], "Hf38": [4.6, 4.82, 6.64], "Hf39": [3.03, 7.17, 8.16], "Hf40": [10.48, 7.81, 7.45], "O44": [1.93, 0.17, 9.56], "O47": [3.67, 5.33, 8.25], "O49": [4.41, 7.59, 0.73], "O50": [1.15, 2.98, 8.54], "O52": [6.99, 9.18, 9.35], "O55": [6.93, 7.01, 5.06], "O56": [9.86, 6.47, 0.54], "O57": [0.56, 1.28, 6.3], "O62": [5.37, 3.09, 7.11], "O63": [5.56, 2.04, 0.59], "O64": [2.95, 10.82, 4.7], "O65": [8.86, 2.49, 5.11], "O66": [7.15, 4.84, 6.52], "O67": [4.34, 0.53, 2.76], "O68": [4.47, 5.75, 4.8], "O69": [0.95, 2.29, 3.44], "O71": [2.1, 4.54, 0.42], "O73": [2.93, 9.05, 6.65], "O75": [4.21, 8.52, 9.11], "O76": [5.58, 9.92, 7.12], "O77": [9.78, 9.7, 1.25], "O79": [4.85, 1.14, 5.48], "O80": [3.6, 5.41, 2.15], "O82": [4.48, 10.62, 10.96], "O83": [8.94, 3.33, 7.57], "O85": [10.29, 3.94, 10.25], "O86": [3.4, 2.63, 9.83], "O87": [9.36, 6.04, 6.98], "O88": [5.25, 1.13, 8.94], "O89": [11.02, 4.37, 6.21], "O90": [-0.19, -0.21, 3.81], "O91": [10.86, 1.76, 0.57], "O93": [1.69, 6.6, 6.3], "O95": [8.68, 0.26, 5.79], "O96": [8.84, 8.29, 6.26], "O99": [2.86, 1.11, 7.42], "O100": [10.52, 8.18, 3.76], "O101": [6.98, 7.19, 8.07], "O102": [4.13, 3.34, 3.42], "O103": [6.67, 4.61, 3.16], "O104": [9.54, 8.18, 9.3], "O105": [2.81, 3.84, 6.1], "O107": [4.77, 7.2, 6.83], "O110": [10.43, 4.38, 1.76], "O111": [9.01, 5.54, 4.02], "O112": [4.78, 9.01, 4.6], "Ag113": [8.08, 9.91, 7.42]}}, {"charge": "+1", "unpaired_electrons": 0, "carriers": "on or beside the defect", "lowest_of_the_charges_tried_at_fermi_levels": "above 1.11 eV and below 4.32 eV", "formation_energy_in_r2scan_ev": -0.63, "correction_included_in_hse06_ev": 0.43, "bonds_of_the_added_Ag": "O at 2.32, O at 2.33, O at 2.35, O at 2.55 Å", "unpaired_electrons_tried_in_either_method": [0, 2], "starts": {"HSE06": 1, "r²SCAN": 15}, "largest_force_ev_per_angstrom": 0.025, "relaxed_positions_of_atoms_that_moved_over_0.15_angstrom": {"Al4": [7.38, 6.29, 3.44], "Al8": [5.55, 1.23, 7.11], "Al11": [4.89, 5.03, 3.19], "Al14": [7.04, 3.38, 7.73], "Al16": [3.46, 0.99, 9.16], "Al17": [7.68, 6.77, 6.61], "Al18": [1.78, 2.62, 6.97], "Al19": [4.3, 10.17, 5.87], "Al23": [5.21, 7.34, 4.94], "Al24": [1.53, 4.98, 5.53], "Al25": [7.36, 3.19, 2.32], "Al28": [4.91, 1.79, 3.86], "Hf32": [9.0, 4.44, 5.59], "Hf34": [10.16, 4.68, 8.44], "Hf37": [2.2, 3.88, 2.46], "Hf38": [4.62, 4.83, 6.64], "Hf39": [3.01, 7.18, 8.1], "O44": [1.89, 0.13, 9.51], "O47": [3.67, 5.35, 8.24], "O49": [4.41, 7.56, 0.68], "O50": [1.14, 3.02, 8.56], "O55": [6.95, 6.98, 5.04], "O57": [0.6, 1.32, 6.26], "O62": [5.32, 3.07, 7.14], "O63": [5.51, 2.0, 0.56], "O64": [3.01, 10.8, 4.71], "O65": [8.71, 2.65, 5.11], "O66": [7.07, 4.87, 6.56], "O67": [4.32, 0.54, 2.74], "O68": [4.46, 5.71, 4.78], "O73": [2.91, 9.04, 6.61], "O75": [4.17, 8.52, 9.06], "O76": [5.59, 9.91, 7.12], "O78": [7.97, 0.88, 10.49], "O79": [4.87, 1.12, 5.46], "O80": [3.57, 5.39, 2.11], "O82": [4.42, 10.62, 10.92], "O83": [8.92, 3.34, 7.55], "O87": [9.3, 6.08, 7.02], "O88": [5.23, 1.12, 8.93], "O89": [10.98, 4.43, 6.22], "O93": [1.65, 6.62, 6.29], "O95": [8.81, 0.4, 5.55], "O96": [8.79, 8.31, 6.29], "O99": [2.84, 1.13, 7.42], "O102": [4.1, 3.32, 3.4], "O103": [6.65, 4.61, 3.15], "O105": [2.79, 3.87, 6.11], "O107": [4.78, 7.19, 6.79], "O108": [9.94, 0.69, 8.29], "O111": [9.01, 5.51, 3.93], "O112": [4.78, 8.98, 4.55], "Ag113": [8.23, 9.94, 7.89]}}, {"charge": "0", "unpaired_electrons": 1, "carriers": "on or beside the defect", "formation_energy_in_r2scan_ev": 3.36, "bonds_of_the_added_Ag": "O at 2.35, O at 2.39, O at 2.52, Hf at 2.83 Å", "atoms_with_most_spin": [{"atom": "Hf40", "spin": 0.35, "from_the_added_atom_angstrom": 2.8, "bonds": "O at 2.07, O at 2.11, O at 2.17, O at 2.19, O at 2.19, O at 2.23, Ag at 2.83, O at 2.85 Å"}, {"atom": "Ag113", "spin": 0.24}], "other_minima": [{"uncorrected_energy_over_this_in_hse06_ev": 0.08, "unpaired_electrons": 1}], "unpaired_electrons_tried_in_either_method": [1], "starts": {"HSE06": 2, "r²SCAN": 18}, "largest_force_ev_per_angstrom": 0.031, "relaxed_positions_of_atoms_that_moved_over_0.15_angstrom": {"Al4": [7.37, 6.29, 3.42], "Al8": [5.54, 1.23, 7.11], "Al11": [4.88, 5.02, 3.17], "Al14": [7.03, 3.39, 7.72], "Al15": [5.68, 8.48, 8.15], "Al16": [3.47, 0.97, 9.17], "Al17": [7.66, 6.83, 6.59], "Al18": [1.85, 2.61, 6.98], "Al19": [4.32, 10.17, 5.86], "Al23": [5.19, 7.33, 4.93], "Al24": [1.55, 4.99, 5.51], "Al25": [7.38, 3.2, 2.33], "Al28": [4.92, 1.79, 3.84], "Hf32": [8.98, 4.49, 5.61], "Hf34": [10.19, 4.73, 8.4], "Hf37": [2.19, 3.87, 2.42], "Hf38": [4.63, 4.84, 6.63], "Hf39": [2.97, 7.17, 8.07], "O44": [1.9, 0.13, 9.5], "O45": [5.75, 6.89, 2.82], "O47": [3.69, 5.35, 8.23], "O48": [8.87, 2.25, 2.58], "O49": [4.41, 7.55, 0.65], "O50": [1.18, 3.07, 8.53], "O52": [6.77, 9.06, 9.57], "O55": [6.91, 6.94, 5.02], "O57": [0.67, 1.37, 6.23], "O62": [5.31, 3.07, 7.14], "O63": [5.51, 1.99, 0.55], "O64": [3.05, 10.83, 4.68], "O66": [7.01, 4.89, 6.57], "O67": [4.35, 0.53, 2.71], "O68": [4.45, 5.7, 4.76], "O73": [2.92, 9.08, 6.58], "O75": [4.14, 8.52, 9.02], "O76": [5.61, 9.91, 7.12], "O78": [7.98, 0.87, 10.5], "O79": [4.91, 1.12, 5.44], "O80": [3.56, 5.38, 2.09], "O82": [4.43, 10.6, 10.91], "O87": [9.24, 6.12, 7.06], "O88": [5.24, 1.13, 8.94], "O89": [10.95, 4.51, 6.21], "O93": [1.85, 6.61, 6.2], "O96": [8.77, 8.26, 6.12], "O99": [2.89, 1.13, 7.43], "O101": [6.98, 7.23, 8.12], "O102": [4.1, 3.31, 3.38], "O103": [6.64, 4.62, 3.12], "O104": [9.51, 8.11, 9.65], "O105": [2.79, 3.86, 6.09], "O107": [4.79, 7.2, 6.78], "O108": [10.01, 0.85, 8.28], "O111": [8.99, 5.51, 3.91], "O112": [4.79, 8.97, 4.54], "Ag113": [8.28, 9.94, 7.94]}}, {"charge": "−1", "unpaired_electrons": 0, "carriers": "on or beside the defect", "lowest_of_the_charges_tried_at_fermi_levels": "above 4.32 eV", "formation_energy_in_r2scan_ev": 6.27, "correction_included_in_hse06_ev": -0.2, "bonds_of_the_added_Ag": "O at 2.34, Al at 2.63, Hf at 2.80, Hf at 2.86, Hf at 3.04 Å", "unpaired_electrons_tried_in_either_method": [0], "starts": {"HSE06": 1, "r²SCAN": 17}, "largest_force_ev_per_angstrom": 0.041, "relaxed_positions_of_atoms_that_moved_over_0.15_angstrom": {"Al13": [9.03, 1.93, 6.45], "Al26": [10.5, 2.28, 2.35], "Hf29": [1.43, 10.38, 7.93], "Hf33": [10.31, 10.96, 10.69], "Hf41": [1.33, 2.64, 10.52], "O44": [2.53, -0.38, 9.29], "O50": [1.15, 3.4, 8.56], "O54": [7.3, 1.57, 7.22], "O73": [3.21, 8.56, 6.62], "O75": [4.41, 8.04, 9.12], "O90": [0.07, 0.15, 3.42], "O91": [10.96, 1.59, 0.77], "O104": [9.5, 8.09, 9.51], "O108": [11.15, 1.42, 9.33], "O110": [10.65, 4.06, 1.7], "Ag113": [9.13, 10.48, 8.19]}}]}